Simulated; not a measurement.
{"formula": "Ca3Pd3Zn2", "space_group": "Cmcm", "property": "optical response and colour of a metal", "method": {"name": "r²SCAN", "program": "dft", "known_error": "In our tests on 21 metals, its reflectance near 633 nm missed the measured one by 4 percentage points in the median, but by 19 to 28 in copper, TiN and AuAl₂, and in an earlier test by 38 in VN."}, "notes": ["The spectrum is that of independent particles, without local fields or spin–orbit coupling. The free electrons' damping isn't calculated, but taken as 0.1 eV. The transitions between bands are smeared by 0.1 eV, and their lifetimes, which would smooth peaks and dips, are left out.", "A reflectance is a flat surface's at normal incidence, and the colour is that of its mirror reflection in daylight. They and ε are means over polarisations. The film is free-standing and has that mean ε, and the sunlight is AM1.5G. The sphere is far smaller than the wavelength, and a value for a range is a mean over photon energy.", "The lowest plasmon is taken as the first energy at which ε₁ rises through zero with an ε₂ under 2, or under 5 if that zero is sharp. The strongest peak of energy loss can lie far higher."], "structure": {"cell": {"a": 4.309, "b": 10.916, "c": 14.331}, "sites": [["Ca", "4c", 0, 0.138, 0.25], ["Ca", "8f", 0, 0.4203, 0.1086], ["Pd", "4c", 0, 0.8345, 0.25], ["Pd", "8f", 0, 0.1144, 0.04], ["Zn", "8f", 0, 0.2818, 0.5915]], "relaxed_in": "r²SCAN", "starting_structure": "a calculated one from the Alexandria database"}, "values": {"unscreened_plasma_energy_of_free_electrons_eV": 3.89, "least_unscreened_plasma_energy_over_polarisations_eV": 3.02, "polarisation_of_plasmon_and_onset": "along c", "lowest_plasmon_eV": 6.98, "interband_onset_eV": null, "reflectance_percent": {"450 nm": 47, "550 nm": 60, "633 nm": 65, "650 nm": 66}, "permittivity_at_633_nm": {"ε1": -8.9, "ε2": 11}, "interband_ε2": {"0.5 eV": 76, "0.75 eV": 56, "1 eV": 31, "1.25 eV": 27, "1.5 eV": 21, "2 eV": 11, "3 eV": 7.0, "5 eV": 3.6}, "plasmonic_quality_−ε1/ε2_at_633_nm": 0.8, "colour_CIELAB": {"L*": 82, "a*": -1, "b*": 11, "C*": 11}, "sunlight_absorbed_by_an_opaque_piece_percent": 35, "daylight_through_a_10_nm_film_percent": 39, "width_of_hyperbolic_range_eV": 0.0, "absorption_of_a_small_sphere_in_water_um2_per_um3": {"400 to 700 nm": 30, "700 to 1350 nm": 5.0}, "mean_interband_ε2_from_800_to_2500_nm": 40}, "ground_state": {"method": "r²SCAN", "program": "dft", "energy_above_hull_meV_per_atom": 36, "magnetic_order": "none"}, "notes_on_the_results": {"notes": ["The free electrons' plasma energy is 3.89 eV (4.0 along a, 3.0 along b and 4.5 along c). The plasmon is given for light polarised along c, where the crystal conducts best. With the transitions between bands, the lowest plasmon lies at 6.98 eV, where that polarisation's ε₁ rises through zero and ε₂, with the free electrons' part, is 2.0. By axis, the lowest plasmons are: 6.96 eV along a, 7.19 eV (a zero at 0.48 eV is too damped) along b and 6.98 eV along c.", "For light polarised along c, the ε₂ of the transitions between bands is already over 1 at 0.3 eV, the lowest energy that is looked at, so no onset is given. A clear window, in which it stays under 1 just above the plasmon, is looked for only where the plasmon lies under 5 eV.", "At 633 nm, depending on the polarisation, it reflects 62% along a, 67% along b and 65% along c, a contrast of 5 points.", "The absorption of a small sphere of it in water has no strong, clear peak between 0.5 and 5 eV, but rises to 114 μm² per μm³ by 5 eV. The sphere's plasmon needs ε₁ near −3.5 and a small ε₂.", "From 6.97 eV to 7.19 eV, ε₁ is negative for one polarisation and positive for another, and that is the widest of several such stretches. But to count as hyperbolic it has to be larger in size than ε₂ in both, and no such range is 0.05 eV wide. Within that stretch it comes nearest at 7.04 eV, where ε is 0.21 + 1.8i along a, −0.22 + 1.9i along b and 0.05 + 2.0i along c."]}, "run_times": {"this_property": ["r²SCAN single point with independent-particle optics (16 atoms, 225 k-points, 267 bands, k·p interpolation between the k-points): 2.2 min on 16 vCPUs (Intel Xeon)."]}}